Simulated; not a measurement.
{"formula": "Sb2Se3", "space_group": "Pnma", "property": "surface energy and band edges", "of": {"face": "(1 0 0)", "termination": "Se, with Sb at 0.79 Å beneath it as cut"}, "method": {"name": "r²SCAN+rVV10 on a slab, with HSE06 for the band edges that are marked so", "program": "dft", "known_error": "In our tests on ten faces, ionisation energies were on average 0.4 eV off in HSE06 and 0.8 in r²SCAN, and up to 1.1 and 1.7 too low (MgO), and seven faces' affinities 0.3 and 0.4 eV off on average, and up to 0.9 and 1.2; the surface energy is untested."}, "notes": ["Layers, chains or molecules can stay where the learned potential left them, with forces under the limit, so the outer atoms' moves are unsure.", "The cut breaks no bond between nearest neighbours.", "The slab is bare and stoichiometric. A learned potential (PET-OMat) chose its cut and starting positions, from which r²SCAN+rVV10 relaxed it, with its middle held. A reconstruction may have been missed.", "The values leave out spin–orbit coupling.", "The remaining notes are on the crystal's structure and ground state.", "Without spin–orbit coupling, a narrow gap in r²SCAN+rVV10 of a compound of Sb, Te, Hg or Tl can be too wide as well as too narrow."], "structure": {"cell": {"a": 12.011, "b": 3.989, "c": 11.603}, "sites": [["Sb", "4c", 0.0302, 0.25, 0.1709], ["Sb", "4c", 0.3552, 0.25, 0.9615], ["Se", "4c", 0.0531, 0.25, 0.6287], ["Se", "4c", 0.2104, 0.25, 0.306], ["Se", "4c", 0.3721, 0.25, 0.5542]], "relaxed_in": "r²SCAN+rVV10", "starting_structure": "a measured one from the Crystallography Open Database", "slab": {"atoms": 40, "thickness_A": 24.0, "surface_cell": {"a": 3.99, "b": 11.6, "gamma": 90.0}}}, "values": {"surface_energy_J_per_m2": 0.22, "ionisation_energy_eV": 5.31, "electron_affinity_eV": 4.2, "ionisation_energy_hse06_eV": 5.47, "electron_affinity_hse06_eV": 4.06, "gap_at_face_eV": 1.11, "tensile_surface_stress_averaged_over_directions_N_per_m": 0.2, "outer_atoms_move_out_from_slab_middle_A": {"Se": 0.05}}, "measured": ["The measured ionisation energy is 5.13 eV, of a cleaved surface, by x-ray photoemission, on a single crystal (Don et al., 2020).", "A measured value depends on the face, and on how clean and flat the surface was.", "Measured on Sb2Se3 (Pnma): electron affinity 4.15 eV.", "Measured: ionisation energy 5.13 eV (orthorhombic, Pbnm setting, (100) face, XPS valence band edge and secondary electron cut-off)."], "ground_state": {"method": "r²SCAN+rVV10", "program": "dft", "energy_above_hull_meV_per_atom": 0, "magnetic_order": "none"}, "run_times": {"this_property": ["The learned potential PET-OMat, first guess at the structure, which DFT may not use (20 atoms): 9 s on 4 vCPUs (AMD EPYC).", "The learned potential PET-OMat, screening and relaxations of candidate slabs, 3 runs (at most 128 atoms): from 72 s (1 face) to 8.2 min (14 faces) on 16 vCPUs (AMD EPYC), summing to 11 min.", "r²SCAN+rVV10 relaxation in a fixed cell, 6 runs (cell with vacuum): from 26 s (20 atoms, 10 k-points, 7 steps) to 92 s (60 atoms, 12 k-points, 7 steps) on 16 vCPUs (AMD EPYC), summing to 5.1 min.", "r²SCAN+rVV10 single point, 3 runs (20 atoms): from 21 s (24 k-points) to 35 s (12 k-points, cell with vacuum) on 4 vCPUs (AMD EPYC), summing to 77 s.", "r²SCAN+rVV10 single point, 9 runs: from 10 s (20 atoms, 80 k-points) to 59 s (60 atoms, 16 k-points, cell with vacuum) on 16 vCPUs (AMD EPYC), summing to 4.3 min.", "r²SCAN+rVV10 single point with band energies, 3 runs (cell with vacuum): from 61 s (40 atoms, 12 k-points, bands at 21 k-points) to 1.9 min (60 atoms, 16 k-points, bands at 15 k-points) on 16 vCPUs (AMD EPYC), summing to 4.9 min.", "r²SCAN+rVV10 single point with band energies, 2 runs (20 atoms, bands at 1 k-point): 14 s (12 k-points) and 20 s (32 k-points) on 4 vCPUs (AMD EPYC).", "HSE06 single point with band energies (20 atoms, 32 k-points, bands at 4 k-points): 59 s on 32 vCPUs (AMD EPYC).", "HSE06 single point, 2 runs (cell with vacuum): 4.4 min (20 atoms, 8 k-points) and 2.2 h (40 atoms, 5 k-points) on 16 vCPUs (AMD EPYC).", "HSE06 single point (40 atoms, 5 k-points, cell with vacuum): 19 min on 32 vCPUs (AMD EPYC).", "Together these used 53 vCPU-hours.", "These runs were for 3 cuts of its faces together."]}}